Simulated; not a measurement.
{"material": "amorphous Sb₃₉S₃₄Se₂₇", "nominal_atomic_percent": {"S": 34.0, "Sb": 39.0, "Se": 27.0}, "how_its_cells_were_made": "A learned potential (a NEP) cooled 6 melts of about 100 atoms (starting temperature 1200 K) at 0.7 to 2.1 K/ps, under 0.3 GPa, and another, PET-MAD, annealed them. VASP, in r²SCAN+rVV10 without spin, then relaxed each glass's atoms and volume at 0 K. The melts were cooled under a load, which was chosen to bring six trial glasses near their measured densities. So fast a quench leaves more disorder than a real glass has, and the composition may really crystallise or unmix.", "cell": "Number 6 of 6. One cell's values scatter about the glass's.", "atoms_in_the_cell": {"S": 35, "Sb": 40, "Se": 28}, "structure": {"method": "A learned potential's quench, last relaxed in r²SCAN+rVV10 by our DFT code.", "cubic_cell_side_angstrom": 14.315, "positions_angstrom": {"S": [[7.21, 0.32, 8.43], [10.6, 0.89, 1.93], [1.91, 5.58, 3.83], [3.71, 0.11, 1.52], [0.36, 12.61, 10.65], [7.15, 7.25, 8.89], [9.49, 11.85, 3.88], [4.28, 12.03, 8.82], [2.16, 3.68, 0.77], [3.03, 9.25, 2.73], [4.63, 4.57, 6.05], [6.12, 9.31, 0.55], [8.21, 7.44, 12.53], [5.48, 1.23, 4.6], [0.1, 4.77, 12.17], [10.62, 8.62, 10.18], [7.06, 11.42, 6.48], [13.07, 3.64, 2.28], [9.14, 0.66, 11.49], [3.48, 12.7, 12.42], [12.83, 12.91, 14.05], [9.42, 10.84, 12.83], [11.75, 10.22, 1.57], [0.03, 0.8, 1.89], [0.47, 2.33, 9.13], [3.79, 1.33, 8.11], [0.22, 6.82, 0.78], [11.63, 7.61, 13.5], [0.49, 5.77, 7.29], [8.92, 7.4, 1.52], [9.17, 11.9, 9.56], [7.8, 6.78, 5.54], [11.67, 3.0, 10.98], [8.11, 3.91, 7.31], [12.59, 10.39, 4.94]], "Sb": [[13.18, 4.23, 9.37], [7.31, 2.77, 12.79], [14.16, 4.7, 5.22], [2.24, 14.19, 10.85], [0.79, 7.19, 12.74], [5.45, 2.73, 9.26], [5.27, 9.68, 8.82], [13.17, 0.85, 7.36], [12.5, 1.86, 0.64], [0.87, 11.51, 8.48], [8.06, 10.86, 0.58], [9.43, 12.04, 6.39], [4.5, 12.02, 1.05], [7.91, 5.05, 1.34], [2.93, 7.36, 6.45], [10.26, 6.14, 12.01], [7.48, 13.37, 10.57], [2.39, 3.36, 7.64], [8.49, 9.76, 10.8], [3.7, 3.75, 3.88], [11.03, 1.91, 4.13], [0.54, 9.32, 3.23], [10.57, 9.66, 3.68], [7.05, 4.48, 5.14], [8.95, 6.17, 7.61], [10.13, 1.83, 9.48], [11.57, 5.59, 2.11], [12.31, 8.97, 6.94], [3.63, 10.61, 4.68], [12.13, 9.46, 11.95], [6.49, 6.29, 11.15], [2.56, 6.05, 1.23], [5.56, 13.29, 7.11], [0.89, 13.58, 0.16], [7.3, 0.56, 3.03], [2.34, 3.75, 12.61], [12.52, 12.5, 2.17], [2.72, 10.54, 11.5], [7.05, 8.41, 2.74], [3.51, 14.19, 3.96]], "Se": [[3.22, 6.42, 12.73], [5.2, 1.61, 11.65], [1.02, 13.67, 7.07], [12.66, 10.94, 8.59], [1.59, 9.61, 13.64], [12.5, 14.22, 5.07], [8.03, 4.22, 10.67], [6.67, 2.66, 1.61], [3.09, 8.27, 8.91], [9.94, 4.33, 13.99], [0.79, 1.19, 12.6], [3.53, 4.61, 9.6], [5.67, 11.83, 3.39], [9.58, 4.37, 3.33], [1.14, 9.26, 5.85], [8.73, 1.15, 5.12], [6.67, 12.92, 14.19], [5.2, 9.58, 11.49], [6.0, 4.94, 13.72], [9.73, 9.44, 6.81], [5.08, 8.78, 5.73], [11.66, 14.04, 9.05], [5.87, 6.11, 2.79], [1.98, 1.97, 4.59], [11.92, 3.24, 7.16], [13.99, 8.09, 10.61], [12.55, 6.56, 4.42], [0.74, 11.9, 2.86]]}}, "density": {"method": "The volume that VASP's r²SCAN+rVV10 gave after the learned potential's quench.", "known_error": "It was about 4% under the measured density in 32 chalcogenide glasses and films.", "g_per_cm3": 4.64}, "thermal_conductivity": {"method": "Calculated by the harmonic theory of Allen and Feldman, in r²SCAN+rVV10 without spin, by our plane-wave PAW DFT code. That relaxed the cell's atoms again at its volume, to 0.003 eV/Å, and found its force constants by perturbation theory, at 300 eV and Γ. They were interpolated to 4×4×4 wavevectors. The long-ranged forces of the Born charges are left out in this cell, where the filled and empty levels at that k-point, which may be a defect's, lie within 0.5 eV, and the levels there are smeared by 0.05 eV. A mode's diffusivity sums its couplings to the others by the heat flux, and we gave that sum's delta function a Gaussian's standard deviation of 0.4 meV, which is four spacings of the lower half of the modes. The modes have Bose–Einstein statistics, and the structure is frozen at every temperature. Anharmonicity, the long free paths of sound waves, any electrons' heat and a film's interfaces are left out.", "known_error": "It usually reads low, and it failed its check on changes. For about 35 chalcogenide glasses and films at room temperature, it gave a median of about 0.75 of the measured value, and 0.6 to 1.15 for eight in ten. Most bulk selenides read about 0.7, as did Ge₂Sb₂Te₅, the best-measured film, while one laboratory's films and two Te-rich glasses mostly read high. It followed the changes among bulk Ge–Ga–Se glasses, but among like tellurides it did worse than assuming none. Other temperatures are unchecked, and many such glasses soften or crystallise below 600 K.", "at_300_k_w_per_m_k": 0.171, "along_x_y_and_z_at_300_k_w_per_m_k": [0.163, 0.174, 0.175], "by_temperature_w_per_m_k": {"100 K": 0.149, "150 K": 0.161, "200 K": 0.166, "250 K": 0.169, "300 K": 0.171, "400 K": 0.172, "500 K": 0.173, "600 K": 0.174}}, "notes_on_the_results": {"remarks": ["1 of the 6 melts showed Bragg peaks at first, and ended amorphous only when cooled again, faster."]}, "run_times": ["r²SCAN+rVV10 relaxation, perturbation theory and Allen–Feldman sums in our DFT code (103 atoms): 1,091 s on 16 vCPUs (AMD EPYC)."]}